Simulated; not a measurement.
{"formula": "MnFeO(BO3)", "space_group": "Pnma", "property": "effective masses", "method": {"name": "r²SCAN+U without spin–orbit coupling or phonons, as the bare bands' conductivity masses, averaged over each edge's carriers at 300 K", "program": "The DFT code and BoltzTraP2 26.3.1"}, "notes": ["A carrier's mass is the harmonic mean over directions.", "The distance to the next band is the least at one k-point, among the states within 0.1 eV of the edge.", "A density-of-states mass is that of one band with both spins which would hold as many carriers.", "The moments are held in their order, which a real crystal may have lost at 300 K. Another order, even of nearly the same energy, can halve or double a heavy mass.", "These masses can depend strongly on the U, and with the same U two codes differed by a quarter in one of our tests. Real carriers in such a crystal may hop as small polarons, which are left out.", "The remaining notes are on the crystal's structure and ground state.", "In our tests on oxides, the gap in r²SCAN with a U missed measured ones by 0.5 eV on average, and was about as often too wide as too narrow.", "r²SCAN+U can choose the wrong magnetic order, or give one to a crystal that really has none."], "caution": "Some of these results are doubtful; see the notes after them.", "structure": {"cell": {"a": 9.55, "b": 3.158, "c": 9.454}, "sites": [["Mn", "4c", 0.0977, 0.25, 0.1823], ["Fe", "4c", 0.116, 0.25, 0.564], ["B", "4c", 0.1733, 0.25, 0.8678], ["O", "4c", 0.0047, 0.25, 0.3842], ["O", "4c", 0.0325, 0.25, 0.8729], ["O", "4c", 0.2432, 0.25, 0.7387], ["O", "4c", 0.2495, 0.25, 0.994]], "relaxed_in": "r²SCAN+U (U = 1.7 eV on Mn and 2.5 eV on Fe)", "starting_structure": "a calculated one from the Materials Project"}, "values": {"electron_mass_mₑ": 6.8, "electron_masses_by_direction_mₑ": {"along b": 2.6, "along a": 29, "along c": 35}, "electron_density_of_states_mass_mₑ": 7.0, "effective_density_of_conduction_states_at_300_K_per_cm3": 4.6e+20, "conduction_bottom_at": "Γ", "distance_to_the_next_conduction_band_of_its_spin_eV": 0.0, "distance_to_the_conduction_bottom_of_the_other_spin_eV": 2.58, "hole_mass_mₑ": 1.6, "hole_masses_by_direction_mₑ": {"along a": 0.92, "along b": 1.3, "along c": 18}, "hole_density_of_states_mass_mₑ": 1.5, "effective_density_of_valence_states_at_300_K_per_cm3": 4.7e+19, "valence_top_at": "Γ", "distance_to_the_next_valence_band_of_its_spin_eV": 0.0, "distance_to_the_valence_top_of_the_other_spin_eV": 1.62}, "ground_state": {"method": "r²SCAN+U", "program": "dft", "energy_above_hull_meV_per_atom": 10, "magnetic_order": "ferrimagnetic"}, "notes_on_the_results": {"notes": ["The gap of these bands, 0.77 eV, is well under HSE06's, 1.52, but HSE06 can overstate the gaps of such compounds, so either may be the nearer."], "on_the_method": {"known_error": "We have no test on magnets or on bands as narrow as its electrons', whose masses depend strongly on the functional and the U, and whose real carriers often hop as small polarons."}}, "run_times": {"this_property": ["r²SCAN+U single point with band energies, 6 runs (28 atoms, 144 k-points, spin-polarised): from 18 s (bands at 1 k-point) to 73 s (bands at 320 k-points) on 16 vCPUs, summing to 4.7 min.", "BoltzTraP2, band interpolation and Boltzmann transport (28 atoms, 12 bands, 408 irreducible k-points): 8 s on 4 vCPUs (AMD EPYC).", "Together these used 76 vCPU-minutes."]}}